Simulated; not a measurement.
{"formula": "ScMg2Ag", "space_group": "F-43m", "property": "surface energy and work function", "of": {"face": "(1 1 0)", "termination": "ScMg2Ag, with ScMg2Ag at 2.42 Å beneath it as cut"}, "method": {"name": "r²SCAN on a slab", "program": "dft", "known_error": "In our r²SCAN tests, work functions were 0.2 eV too low on average and up to 0.7 (37 faces of 16 crystals), and five elements' mean surface energies within 21% of measurement; compounds' are untested."}, "notes": ["The surface stress is rough: in our test on one face of a metal, it went from 0.8 to 1.9 N/m with the mesh and the thickness.", "The cut breaks 18.1 Mg–Ag (2.96 to 3.42 Å), 18.1 Sc–Mg (2.96 to 3.42 Å), 6.0 Mg–Mg (2.96 Å) and 6.0 Sc–Ag (2.96 Å) bonds per nm², for the two new faces together.", "The slab is bare and stoichiometric. A learned potential (PET-OMat) chose its cut and starting positions, from which r²SCAN relaxed it. A reconstruction may have been missed, and no other thickness was tried."], "values": {"surface_energy_J_per_m2": 1.05, "work_function_eV": 3.85, "tensile_surface_stress_averaged_over_directions_N_per_m": 0.8, "outer_atoms_move_out_from_slab_middle_A": {"Mg": {"least": -0.04, "greatest": 0.55}, "Ag": -0.21, "Sc": -0.14}}, "structure": {"cell": {"a": 6.847}, "sites": [["Sc", "4a", 0, 0, 0], ["Mg", "4b", 0.5, 0.5, 0.5], ["Mg", "4c", 0.25, 0.25, 0.25], ["Ag", "4d", 0.75, 0.75, 0.75]], "relaxed_in": "r²SCAN", "starting_structure": "a calculated one from the Open Quantum Materials Database", "slab": {"atoms": 24, "thickness_A": 14.5, "surface_cell": {"a": 4.84, "b": 6.85, "gamma": 90.0}}}, "ground_state": {"method": "r²SCAN", "program": "dft", "energy_above_hull_meV_per_atom": 8, "magnetic_order": "none"}, "run_times": {"this_property": ["The learned potential PET-OMat, first guess at the structure, which DFT may not use (4 atoms): 8 s on 4 vCPUs (AMD EPYC).", "The learned potential PET-OMat, screening and relaxations of candidate slabs, 3 runs (at most 112 atoms): from 54 s (1 face) to 2.0 min (8 faces) on 16 vCPUs, summing to 4.1 min.", "r²SCAN relaxation in a fixed cell (24 atoms, 48 k-points, cell with vacuum, 4 steps): 3.2 min on 4 vCPUs (Intel Xeon Platinum 8488C).", "r²SCAN single point, 3 runs: from 40 s (4 atoms, 2,592 k-points) to 1.8 min (24 atoms, 96 k-points, cell with vacuum) on 4 vCPUs, summing to 3.6 min.", "r²SCAN relaxation in a fixed cell, 5 runs (cell with vacuum): from 21 s (16 atoms, 64 k-points, 4 steps) to 87 s (40 atoms, 32 k-points, 4 steps) on 16 vCPUs, summing to 4.8 min.", "r²SCAN single point, 7 runs: from 20 s (20 atoms, 144 k-points, cell with vacuum) to 3.0 min (40 atoms, 64 k-points, cell with vacuum) on 16 vCPUs, summing to 9.3 min.", "r²SCAN single point, 2 runs (4 atoms): 69 s (2,448 k-points) and 76 s (2,736 k-points) on 4 vCPUs (Intel Xeon).", "Together these used 5.5 vCPU-hours.", "These runs were for 6 cuts of its faces together."]}}